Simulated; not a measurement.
{"formula": "BaMgAg4Zn2", "space_group": "R-3m", "property": "orbital make-up of the electronic states", "method": {"name": "r²SCAN, with Löwdin's projections of the states", "program": "our DFT code", "known_error": "In our tests on 61 crystals, our DFT code and VASP agreed within 0.05 eV on a centre and 1 point on a share nine times in ten, but another choice of orbitals often changes a share by 10 to 60% of itself, and typically moves a centre by 0.1 eV, or by 0.3 for an early metal's d and 0.7 for a metal's p."}, "notes": ["Our DFT code projects the states on free atoms' orbitals, made orthogonal by Löwdin's method, and our own script averages over energy, so counts and shares are approximate.", "A shell's centre is the mean energy of the middle 80% of its filled states, over all its element's atoms, and its marks are the means around their 10% and 90% points. Its count includes its share of the bonds, so a formally empty shell has one too.", "In our tests against measurement (in arXiv:1505.05245 and arXiv:2007.11150), r²SCAN put the d states of Zn and Cd 1.6 to 3.2 eV too high.", "Energies are from the Fermi level, and states are counted down to −12 eV, or −17 for Ba 5p and Zn 3d. A shell may have gaps between its marks, so its centre is a mean and needn't be a level. Weight in a distant band can pull a mark far out, and the centre too.", "Densities of states are of both spins, and are converged to about 5%, except beside narrow peaks and in dips. Those at the Fermi level are averaged over about 0.1 eV, so beside a steep edge they take in its tail.", "The empty d shell of Ba is projected on for the shares, and not for the counts.", "The d shell of Ba is wide enough to take in part of the neighbours' states, so its weight at the Fermi level can be too high.", "These states are calculated without spin–orbit coupling, which would split Ba 5p."], "caution": "Some of these results are doubtful; see the notes after them.", "structure": {"cell": {"a": 4.532, "c": 29.034}, "sites": [["Ba", "3a", 0, 0, 0], ["Mg", "3b", 0, 0, 0.5], ["Ag", "6c", 0, 0, 0.1276], ["Ag", "6c", 0, 0, 0.4096], ["Zn", "6c", 0, 0, 0.2317]], "relaxed_in": "r²SCAN", "starting_structure": "a calculated one from the Alexandria database"}, "values": {"filled_shells": {"Ba 5p": {"electrons_per_atom": 6.0, "centre_eV": -13.99, "lower_mark_eV": -14.2, "upper_mark_eV": -13.9}, "Ag 4d": {"electrons_per_atom": 9.9, "centre_eV": -5.17, "lower_mark_eV": -6.1, "upper_mark_eV": -4.4}, "Zn 3d": {"electrons_per_atom": 10.0, "centre_eV": -7.51, "lower_mark_eV": -7.6, "upper_mark_eV": -6.9}}, "states_at_the_fermi_level_per_eV_per_atom": 0.44, "mean_states_per_eV_per_atom_in_ranges_from_the_fermi_level": {"−1.5 to 0 eV": 0.36, "−0.3 to 0 eV": 0.43, "0 to 0.3 eV": 0.38, "0 to 1.5 eV": 0.42}, "shares_at_the_fermi_level_percent": {"Ba 5d": 32, "Ag 4d": 4, "the rest": 64}, "states_at_the_fermi_level_per_eV_per_atom_of_its_element": {"Ba 5d": 1.11, "Ag 4d": 0.037, "Zn 3d": 0.006}}, "ground_state": {"method": "r²SCAN", "program": "our DFT code", "energy_above_hull_meV_per_atom": 107, "magnetic_order": "none"}, "notes_on_the_results": {"notes": ["Within 1.5 eV of the Fermi level the density of states, per eV and atom and averaged over about 0.1 eV, is highest (0.51) at +0.40 eV. Within 1.5 eV of the Fermi level it is lowest (0.23) at the lower end of that range.", "The rest of the states lies in shells that aren't named, such as most elements' outer s, or in no orbital, as between the atoms. At the Fermi level it is so large that the named shells are a poor description. Most metals' empty p shells aren't projected on, so their neighbours' counts and shares take in part of that weight."]}, "run_times": {"this_property": ["Our DFT code, r²SCAN single point with density of states, 2 runs (8 atoms, 9×9×9 k-mesh, 17×17×17 k-mesh for the density of states): 22 to 61 s each on 16 vCPUs.", "Of these, the runs added for the analysis of the shells (methods run: r²SCAN) used 5.9 vCPU-minutes.", "Of these, the runs added for the analysis of the Fermi level (methods run: r²SCAN) used 16 vCPU-minutes.", "A calculation may also rest on runs that weren't added for it."]}}